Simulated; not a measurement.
{"formula": "Y2Ni4ZnSn3", "space_group": "P-4m2", "property": "optical response and colour of a metal", "method": {"name": "r²SCAN", "program": "dft", "known_error": "In our tests on 21 metals, its reflectance near 633 nm missed the measured one by 4 percentage points in the median, but by 19 to 28 in copper, TiN and AuAl₂, and in an earlier test by 38 in VN."}, "notes": ["The spectrum is that of independent particles, without local fields or spin–orbit coupling. The free electrons' damping isn't calculated, but taken as 0.1 eV. The transitions between bands are smeared by 0.1 eV, and their lifetimes, which would smooth peaks and dips, are left out.", "A reflectance is a flat surface's at normal incidence, and the colour is that of its mirror reflection in daylight. They and ε are means over polarisations. The film is free-standing and has that mean ε, and the sunlight is AM1.5G. The sphere is far smaller than the wavelength, and a value for a range is a mean over photon energy. The dip is the lowest clear local minimum from 390 to 750 nm, and its place is only rough.", "The lowest plasmon is taken as the first energy at which ε₁ rises through zero with an ε₂ under 2, or under 5 if that zero is sharp. The strongest peak of energy loss can lie far higher. Over 8 eV ε₁ often grazes zero, so the plasmon can be many eV wide, and another zero could have counted. Its energy hasn't been tested against measurement."], "structure": {"cell": {"a": 4.255, "c": 10.111}, "sites": [["Y", "2g", 0, 0.5, 0.2499], ["Ni", "1a", 0, 0, 0], ["Ni", "1b", 0.5, 0.5, 0], ["Ni", "2g", 0, 0.5, 0.6259], ["Zn", "1c", 0.5, 0.5, 0.5], ["Sn", "1d", 0, 0, 0.5], ["Sn", "2g", 0, 0.5, 0.868]], "relaxed_in": "r²SCAN", "starting_structure": "a calculated one from the Alexandria database"}, "values": {"unscreened_plasma_energy_of_free_electrons_eV": 4.26, "least_unscreened_plasma_energy_over_polarisations_eV": 3.67, "polarisation_of_plasmon_and_onset": "across c", "lowest_plasmon_eV": 14.37, "interband_onset_eV": null, "reflectance_percent": {"450 nm": 39, "550 nm": 43, "633 nm": 57, "650 nm": 58}, "permittivity_at_633_nm": {"ε1": -5.6, "ε2": 12}, "dip_in_reflectance": {"wavelength_nm": 510, "reflectance_percent": 36}, "interband_ε2": {"0.5 eV": 78, "0.75 eV": 31, "1 eV": 21, "1.25 eV": 16, "1.5 eV": 15, "2 eV": 11, "3 eV": 9.4, "5 eV": 7.5}, "plasmonic_quality_−ε1/ε2_at_633_nm": 0.47, "colour_CIELAB": {"L*": 73, "a*": 10, "b*": 8, "C*": 13}, "sunlight_absorbed_by_an_opaque_piece_percent": 42, "daylight_through_a_10_nm_film_percent": 43, "width_of_hyperbolic_range_eV": 0.0, "absorption_of_a_small_sphere_in_water_um2_per_um3": {"400 to 700 nm": 22, "700 to 1350 nm": 7.3}, "mean_interband_ε2_from_800_to_2500_nm": 27}, "ground_state": {"method": "r²SCAN", "program": "dft", "energy_above_hull_meV_per_atom": 47, "magnetic_order": "none"}, "notes_on_the_results": {"notes": ["The free electrons' plasma energy is 4.26 eV (4.5 across c and 3.7 along c). The plasmon is given for light polarised across c, where the crystal conducts best. That polarisation's ε₁ first rises through zero at 2.29 eV, but with an ε₂ of 8.0 that is too damped to count as a plasmon. The lowest zero that is sharp, or has little loss, is the plasmon at 14.37 eV.", "Up to 8 eV, the mean ε₂ of the transitions between bands has a local peak of 11 at 3.5 eV. For light polarised across c, the ε₂ of the transitions between bands is already over 1 at 0.3 eV, the lowest energy that is looked at, so no onset is given. A clear window, in which it stays under 1 just above the plasmon, is looked for only where the plasmon lies under 5 eV.", "Between 0.5 and 5 eV, a small sphere of it in water absorbs with its most prominent peak at 2.28 eV, where its cross-section for each volume is 27 μm² per μm³ and ε is −2.8 + 8.3i for the polarisation that absorbs most. By 5 eV that cross-section has risen further, to 57. The sphere's plasmon needs ε₁ near −3.5 and a small ε₂.", "From 4.31 eV to 4.82 eV, ε₁ is negative for one polarisation and positive for another, and that is the widest of several such stretches. But to count as hyperbolic it has to be larger in size than ε₂ in both, and no such range is 0.05 eV wide. Within that stretch it comes nearest at 4.57 eV, where ε is 0.67 + 8.7i across c and −0.61 + 8.5i along c."]}, "run_times": {"this_property": ["r²SCAN single point with independent-particle optics (10 atoms, 294 k-points, 147-point k-mesh for the optics, 162 bands, k·p interpolation between the k-points): 83 s on 4 vCPUs (AMD EPYC)."]}}